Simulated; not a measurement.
{"formula": "BaZn2Si2O7", "space_group": "Cmcm", "property": "point defect", "of": {"defect": "N on O's site", "site": ["O", "8g", 0.1929, 0.9663, 0.25]}, "method": {"name": "DD-RSH-CAM supercell at one k-point, with the atoms held where r²SCAN left them after a search in PBEsol, and corrected for its size", "program": "VASP 6.6.1, with our DFT code for the band gap and the permittivities, and pydefect 0.10.1 for the correction", "known_error": "Four deep acceptors' levels were 0.4 to 1.2 eV deeper than measured."}, "notes": ["Each charge's spin was chosen in PBEsol, at a k-point that splits degenerate levels, so a higher one may be the true one. Only the nearest neighbours are listed, so longer bonds may be left out.", "In our tests on nine oxides of Zn, Cd or main-group metals, DD-RSH-CAM's gap was always wider than the measured one, by 0.7 eV on average. So this gap may be too wide, and levels may lie nearer one edge or both than is given.", "The remaining notes are on the crystal's structure and ground state.", "The gap in r²SCAN is typically 20 to 30% too narrow, by our tests."], "caution": "Some of these results are doubtful; see the notes after them.", "values": {"host_band_gap_eV": 7.65, "stable_charges": [1, 0, -1], "transition_levels": [{"charges": "+1/0", "above_valence_band_eV": 1.72, "below_conduction_band_eV": 5.94}, {"charges": "0/-1", "above_valence_band_eV": 4.28, "below_conduction_band_eV": 3.37}]}, "structure": {"cell": {"a": 12.96, "b": 7.838, "c": 6.625}, "sites": [["Ba", "4c", 0, 0.2335, 0.25], ["Zn", "8e", 0.2747, 0, 0], ["Si", "8g", 0.1187, 0.7962, 0.25], ["O", "4c", 0, 0.881, 0.25], ["O", "8g", 0.1929, 0.9663, 0.25], ["O", "16h", 0.1317, 0.3104, 0.5445]], "relaxed_in": "r²SCAN", "starting_structure": "a calculated one from the Materials Project"}, "ground_state": {"method": "r²SCAN", "program": "our DFT code", "energy_above_hull_meV_per_atom": 0, "magnetic_order": "none"}, "notes_on_the_results": {"notes": ["Charges from +1 to −1 were calculated, in a supercell of 72 atoms whose images lie 10.1 Å apart. There, at one mean-value k-point, away from Γ, VASP relaxed ten defect structures with PBEsol, and then, with r²SCAN, the best at each charge that the defect held. A relaxation stops, often at its first step in the second functional, once it is predicted to gain under 4 meV more in the first or 8 meV in the second, and that gain is counted. One that runs out of steps may have up to 50 meV left. The size correction (after Kumagai and Oba) uses a static permittivity of 8.1 to 10.4 by axis. Of three sites it is on the one that is lowest at a charge of −1, by 0.05 and 0.60 eV in PBEsol. Its other charges were started only there, and on another site its levels may differ.", "VASP then ran DD-RSH-CAM on three of the defect's structures and on the perfect cell, with the atoms held. Those are the states that were stable in r²SCAN or might become so, and the hybrid hasn't tested any other charge. The valence-band top is the perfect cell's highest level, moved by r²SCAN's step from its k-point to the true top, and the gap of 7.7 eV is DD-RSH-CAM's by our DFT code. DD-RSH-CAM's share of exact exchange falls from 100% at short range to 35% at long range, which is the inverse of the crystal's electronic permittivity, and is half way between at 0.3 Å.", "As the Fermi level rises through the gap, the defect's charge goes from +1 to 0, then −1. (+1/0) lies 1.72 eV above the valence-band top and 5.94 eV below the conduction-band bottom. (0/−1) lies 4.28 eV above the valence-band top and 3.37 eV below the conduction-band bottom.", "Counting from the valence-band top, the study from r²SCAN's energies, in HSE06's gap of 5.3 eV, has (+1/0) at 0.85 eV; (0/−1) at 2.44 eV. That puts (+1/0) 4.41 eV and (0/−1) 2.83 eV below HSE06's conduction-band bottom.", "At a charge of −1, it has 1 Si at 1.67 Å and 2 Zn at 1.91 Å, where O had 1 Si at 1.64 Å and 2 Zn at 1.98 Å. At a charge of 0, with one unpaired electron and 89% of the atoms' spin on one N, it has 1 Si at 1.74 Å and 2 Zn at 1.94 Å, where O had 1 Si at 1.64 Å and 2 Zn at 1.98 Å. At a charge of +1, with two unpaired electrons and 68% of the atoms' spin on one N, it has 1 Si at 1.76 Å and 2 Zn at 1.98 Å, where O had 1 Si at 1.64 Å and 2 Zn at 1.98 Å.", "At a charge of +1, DD-RSH-CAM leaves a force of 2.5 eV/Å, net of any in the perfect cell, on an atom, so that state might gain up to some tenths of an eV by relaxing.", "The remaining notes are on the crystal's structure and ground state.", "The crystal's relaxation began in space group Cmc2_1 with 24 atoms in the primitive cell, and ended within 0.03 Å of the higher symmetry of space group Cmcm."]}, "run_times": {"this_property": ["Our DFT code, r²SCAN DFPT permittivity and Born charges with their ground state (24 atoms, 36 k-points, further k-points of its own for the field's response): 21 s on 16 vCPUs (AMD EPYC).", "Our DFT code, RPA@r²SCAN dielectric matrix at one q-point with its ground state (24 atoms, 2 k-points, 1,404 empty bands, 150 eV screening cutoff): 59 s on 16 vCPUs (AMD EPYC).", "Our DFT code, DD-RSH-CAM single point (24 atoms, 3×3×3 k-mesh): 50 s on 16 vCPUs (AMD EPYC).", "Our DFT code, DD-RSH-CAM's screened stand-in single point with band energies (24 atoms, 3×3×3 k-mesh, bands at 1 k-point): 74 s on 16 vCPUs (AMD EPYC).", "Our DFT code, r²SCAN single point (24 atoms, 36 k-points): 12 s on 4 vCPUs (AMD EPYC).", "Our DFT code, HSE06 single point with band energies (24 atoms, 3×3×3 k-mesh, bands at 1 k-point): 62 s on 16 vCPUs (AMD EPYC).", "Our DFT code, r²SCAN single point with band energies (24 atoms, 64 k-points, bands at 4 k-points): 19 s on 4 vCPUs (AMD EPYC).", "Our DFT code, r²SCAN DFPT Γ-point phonons, permittivity and Born charges with their ground state (24 atoms, 36 k-points, further k-points of its own for the field's response): 44 s on 16 vCPUs (AMD EPYC).", "pydefect, finite-size charge corrections, 11 runs: 2 to 3 s each on 4 vCPUs (AMD EPYC), summing to 28 s.", "Its runs, timed or not, include those on the perfect crystal, and the semilocal search for the defect's structures."]}}